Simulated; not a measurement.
{"formula": "CaPdAl2", "space_group": "Cmcm", "property": "orbital make-up of the electronic states", "method": {"name": "r²SCAN, with Löwdin's projections of the states", "program": "our DFT code", "known_error": "In our tests on 61 crystals, our DFT code and VASP agreed within 0.05 eV on a centre and 1 point on a share nine times in ten, but another choice of orbitals often changes a share by 10 to 60% of itself, and typically moves a centre by 0.1 eV, or by 0.3 for an early metal's d and 0.7 for a metal's p."}, "notes": ["Our DFT code projects the states on free atoms' orbitals, made orthogonal by Löwdin's method, and our own script averages over energy, so counts and shares are approximate.", "A shell's centre is the mean energy of the middle 80% of its filled states, over all its element's atoms, and its marks are the means around their 10% and 90% points. Its count includes its share of the bonds, so a formally empty shell has one too.", "Energies are from the Fermi level, and states are counted down to −12 eV, or −17 for Al 3p. A shell may have gaps between its marks, so its centre is a mean and needn't be a level. Weight in a distant band can pull a mark far out, and the centre too.", "Densities of states are of both spins, and are converged to about 5%, except beside narrow peaks and in dips. Those at the Fermi level are averaged over about 0.1 eV, so beside a steep edge they take in its tail.", "The rest of the states lies in shells that aren't named, such as most elements' outer s, or in no orbital, as between the atoms. Most metals' empty p shells aren't projected on, so their neighbours' counts and shares take in part of that weight.", "The empty d shell of Ca is projected on for the shares, and not for the counts.", "The d shell of Ca is wide enough to take in part of the neighbours' states, so its weight at the Fermi level can be too high."], "values": {"filled_shells": {"Pd 4d": {"electrons_per_atom": 9.4, "centre_eV": -3.96, "lower_mark_eV": -5.2, "upper_mark_eV": -2.7}, "Al 3p": {"electrons_per_atom": 2.5, "centre_eV": -2.67, "lower_mark_eV": -6.2, "upper_mark_eV": -0.5}}, "states_at_the_fermi_level_per_eV_per_atom": 0.39, "mean_states_per_eV_per_atom_in_ranges_from_the_fermi_level": {"−1.5 to 0 eV": 0.45, "−0.3 to 0 eV": 0.38, "0 to 0.3 eV": 0.38, "0 to 1.5 eV": 0.3}, "shares_at_the_fermi_level_percent": {"Al 3p": 54, "Ca 3d": 21, "Pd 4d": 8, "the rest": 17}, "states_at_the_fermi_level_per_eV_per_atom_of_its_element": {"Ca 3d": 0.33, "Pd 4d": 0.13, "Al 3p": 0.42}}, "structure": {"cell": {"a": 4.226, "b": 10.393, "c": 7.274}, "sites": [["Ca", "4c", 0, 0.0565, 0.25], ["Pd", "4c", 0, 0.7813, 0.25], ["Al", "8f", 0, 0.3367, 0.0576]], "relaxed_in": "r²SCAN", "starting_structure": "a calculated one from the Alexandria database"}, "ground_state": {"method": "r²SCAN", "program": "our DFT code", "energy_above_hull_meV_per_atom": 0, "magnetic_order": "none"}, "notes_on_the_results": {"notes": ["Within 1.5 eV of the Fermi level the density of states, per eV and atom and averaged over about 0.1 eV, is highest (0.59) at −1.05 eV. It stays above half of that from −2.43 to +0.93 eV, which reaches beyond those 1.5 eV. Within 1.5 eV of the Fermi level it is lowest (0.16) at +1.30 eV."]}, "run_times": {"this_property": ["Our DFT code, r²SCAN single point with density of states, 2 runs (8 atoms, 405 k-points, 2,601-point k-mesh for the density of states): 15 to 23 s each on 16 vCPUs (AMD EPYC).", "Of these, the runs added for the analysis of the shells (methods run: r²SCAN) used 6.1 vCPU-minutes.", "Of these, the runs added for the analysis of the Fermi level (methods run: r²SCAN) used 4.0 vCPU-minutes.", "A calculation may also rest on runs that weren't added for it."]}}